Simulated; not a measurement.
{"formula": "ScFe2", "space_group": "P6_3/mmc", "property": "relaxed structure and ground state", "method": {"name": "r²SCAN", "program": "VASP 6.6.1", "in_general": "The crystal is relaxed with density functional theory in VASP, a plane-wave PAW code, using r²SCAN, a meta-GGA functional, with spin. DFT starts from a learned potential's guess (PET-MAD or PET-OMat) where that lies near the starting structure, and from the starting structure too where the guess goes far. A few collinear magnetic orders are tried wherever a moment survives, and the relaxation keeps the starting symmetry unless such an order lowers it. All this is at 0 K, for perfectly ordered crystals, without zero-point energy, spin–orbit coupling, a Hubbard U or long-range dispersion forces. VASP gives the energies, forces and stresses, and our own optimiser moves the atoms and the cell, with the stress corrected for the finite cutoff.", "caveats": ["In our tests r²SCAN made most magnetic metals' net moments too large, a few by over half. A weak moment can be several times too large, and even a large one may not be real.", "r²SCAN puts the magnetic metals Cr, Fe and Co too low in energy beside many of their compounds, so one that has been made can seem unstable, most of all where that element is among its competing phases. In our tests, the formation energies of CoSb, Co₂P, Zr₂Co, HfCo₂, FeGe, FeSi and Cr₃Si lay about 0.1 to 0.2 eV per atom above measured ones, but those of Pt's alloys with Cr or Fe (CrPt₃, FePt, FePt₃ and Fe₃Pt) lay about as far below."]}, "notes": ["r²SCAN puts the magnetic metals Cr, Fe and Co too low in energy beside many of their compounds, so one that has been made can seem unstable, most of all where that element is among its competing phases. In our tests, the formation energies of CoSb, Co₂P, Zr₂Co, HfCo₂, FeGe, FeSi and Cr₃Si lay about 0.1 to 0.2 eV per atom above measured ones, but those of Pt's alloys with Cr or Fe (CrPt₃, FePt, FePt₃ and Fe₃Pt) lay about as far below.", "In our tests r²SCAN made most magnetic metals' net moments too large, a few by over half. A weak moment can be several times too large, and even a large one may not be real."], "values": {"volume_Å3_per_atom": 14.57, "density_g_per_cm3": 5.95, "formation_energy_eV_per_atom": -0.145, "cohesive_energy_eV_per_atom": 4.6, "band_gap_eV": 0.0, "magnetic_order": "ferrimagnetic", "net_spin_moment_μB_per_formula_unit": 3.42, "largest_atomic_spin_moment_μB": 2.48}, "structure": {"cell": {"a": 4.984, "c": 8.129}, "sites": [["Sc", "4f", "1/3", "2/3", 0.0632], ["Fe", "2a", 0, 0, 0], ["Fe", "6h", 0.8331, 0.6662, 0.25]], "relaxed_in": "r²SCAN", "starting_structure": "a calculated one from the Materials Project", "before_relaxation": {"space_group": "P6_3/mmc", "cell": {"a": 4.988, "c": 8.138}, "sites": [["Sc", "4f", "1/3", "2/3", 0.0633], ["Fe", "2a", 0, 0, 0], ["Fe", "6h", 0.8331, 0.6662, 0.25]]}}, "notes_on_the_results": {"notes": ["Relaxed ScFe₂: space group P6_3/mmc, 12 atoms in the primitive cell, 14.57 Å³ per atom, 5.95 g/cm³", "Neighbours: Sc has 12 Fe at 2.92 Å and 4 Sc (1 at 3.04 and 3 at 3.06 Å). Fe1 has 6 Fe at 2.49 Å and 6 Sc at 2.92 Å [icosahedron]. Fe2 has 6 Fe at 2.49 Å and 6 Sc at 2.92 Å [icosahedron].", "Formation energy: −0.145 eV per atom, from hcp Sc (space group P6_3/mmc, ferromagnetic in r²SCAN, unlike the real metal; the moments lower it by about 40 meV per atom) and ferromagnetic bcc Fe (space group Im-3m).", "Cohesive energy: 4.60 eV per atom, from free atoms. The elements' own are Sc 4.02, Fe 4.66. These all leave out spin–orbit coupling, which usually lowers a free atom's energy more than a bound one's, and so would probably lower the crystal's cohesive energy by up to about 0.05 eV per atom.", "Magnetism: ferrimagnetic, with a net moment of 3.42 μB per formula unit (μ₀M = 0.911 T). The moments within atomic spheres, whose radii are about 0.4 of each atom's shortest bond and so grow with it, are Sc −0.73, Fe1 2.48, Fe2 2.48 μB.", "This is the lowest state found from 12 collinear starts. On the structure relaxed from parallel spins, rougher runs with fewer k-points give the states these energies in meV per Fe, by the share of pairs that are opposed: parallel on Fe1 and Fe2 with Sc opposed, 0; none of Fe1–Fe2 at 2.49 Å and 1/3 of Fe2–Fe2 at 2.49 Å, +118; half of Fe1–Fe2 at 2.49 Å and none of Fe2–Fe2 at 2.49 Å, +153; all of Fe1–Fe2 at 2.49 Å and 1/3 of Fe2–Fe2 at 2.49 Å, +298. With each relaxed and with the full k-points, the best other state whose large spins aren't parallel lies 99 meV per Fe higher. The list leaves out further states, from +190 up.", "Band gap (r²SCAN): none, so it is a metal. The density of states at the Fermi level, averaged over about 0.1 eV, is 0.69 per eV per atom. Its spin polarisation is 51%, in favour of the minority spin."]}, "run_times": {"this_calculation": ["VASP, r²SCAN single point, 7 runs (12 atoms, light settings): from 6.1 min (48 k-points, spin-polarised) to 3.3 h (196 k-points, spin-polarised) on 4 vCPUs (Intel Xeon), summing to 5.9 h.", "VASP, r²SCAN single point, 9 runs (spin-polarised): from 12 min (12 atoms, 320 k-points) to 4.9 h (24 atoms, 128 k-points) on 16 vCPUs, summing to 16 h.", "The learned potential PET-OMat, finite-difference Hessian to precondition DFT's relaxation, 4 runs: from 9 s (12 atoms) to 13 s (24 atoms) on 4 vCPUs (AMD EPYC), summing to 43 s.", "VASP, r²SCAN relaxation, 2 runs (12 atoms, spin-polarised): 19 min (320 k-points, 2 steps) and 31 min (144 k-points, 4 steps) on 16 vCPUs.", "VASP, r²SCAN relaxation, 2 runs (24 atoms, 60 k-points, spin-polarised): 2.2 h (4 steps) and 3.3 h (5 steps) on 32 vCPUs (AMD EPYC).", "VASP, r²SCAN single point with band energies (12 atoms, 320 k-points, bands at 88 k-points, spin-polarised): 28 min on 16 vCPUs (Intel Xeon).", "Together these used 485 vCPU-hours."]}}